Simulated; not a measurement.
{"material": "HfRh₃ on 3C-SiC(001)", "family": "contacts to silicon carbide", "design": {"semiconductor": "3C-SiC", "face": "(001)", "contact": "HfRh3"}, "name": "HfRh₃ on 3C-SiC(001)", "semiconductor": "3C-SiC", "semiconductor_face": "(001)", "contact": "HfRh3", "contact_structure": "relaxed from COD 1537856", "contact_space_group": "Pm-3m", "spin": "none, so any magnetic order is left out", "terminating_element": null, "segregated_element": null, "method": "Periodic cells of alternating semiconductor and contact, each with two interfaces and its own orientation of the contact, which takes the strain. The learned potential PET-MAD chose each cell's endings and arrangement. Our DFT code then relaxed all but the semiconductor's middle in r²SCAN (PAW, 480 eV). A barrier joins r²SCAN's Fermi level to the bulk's HSE06 band edges through the electrostatic potential in that middle, with spin–orbit coupling in the valence edge. It and the interface energy are means of the cell's two interfaces. The interface energy is against the bulk semiconductor and the strained contact, whose strain energy is the learned potential's, at the chemical potentials given, which are in the middle of any range that is left free, and against the pure element for any added atoms. That with no reservoir has each cell at the potentials that favour it least, of those that the two crystals allow. A relaxation has settled once its forces are under 0.12 eV/Å and the next step promises under 0.03 eV, or once they are under 0.35 eV/Å and two steps have gained under 0.03 eV.", "check_against_measurements": {"summary": "This method failed its comparison with measurements on such contacts. Against 8 published barriers of cleanly laid or reacted contacts on bare 6H-SiC, it was 0.39 eV off (root mean square), and 0.18 eV too high on average. Seven more, on oxygen-covered 3C-SiC, were 0.71 eV too low. Over all 15, the difference between two contacts was 0.51 eV off, which is worse than the 0.41 eV of predicting none, and had the right sign in only 12 of 23 pairs that differ by 0.2 eV or more. Most compounds, and interface energies, are unchecked. The calculated gaps are 0.11 to 0.14 eV under the measured ones in Hara's thesis (Kyoto University). So these values are this method's, and aren't known to be a real contact's.", "properties": {}}, "notes": ["with one cell, the barrier is that of the arrangement found, and another search could give a different one", "every interface is clean and at 0 K; the search lets the outer 3 to 4 Å of each crystal mix, which for a reactive metal can take up most or all of the contact, as that may be only 11 Å thick", "the search is short and can miss the lowest arrangement, and the barriers have no image lowering or band bending", "the k-mesh is shifted to leave out the zone's centre, so states at a band's very edge aren't sampled; a negative barrier means that the Fermi level lies in the band, and its size is rough", "VASP supplied the band edges' small steps from the k-mesh to the true extrema, and the spin–orbit shift"], "electron_barrier_eV": 0.59, "hole_barrier_eV": 1.64, "hse06_band_gap_eV": 2.22, "interface_energy_J_per_m2": 1.5, "interface_energy_with_no_reservoir_J_per_m2": 1.84, "values_are": "means over the cells", "cells_without_a_result": 0, "barrier_standard_error_eV": 0.27, "barrier_standard_error_is": "from the 0.27 eV by which such a contact's cells usually scatter", "chemical_potentials_against_the_elements_eV": {"Si": -0.36, "C": -0.36, "Hf": -1.56, "Rh": -0.52}, "cells": [{"contact_face": "(100)", "contact_strains_percent": [-0.6, -0.6], "area_angstrom2": 75.8, "formula": "C80Hf20Rh60Si89", "electron_barrier_eV": 0.59, "hole_barrier_eV": 1.64, "interface_energy_J_per_m2": 1.5, "rough_electron_barriers_at_the_semiconductors_upper_and_lower_faces_from_the_field_in_its_middle_eV": [0.79, 0.39], "k_mesh": [4, 4, 1], "largest_force_eV_per_angstrom": 0.1, "relaxation_settled": true, "thickest_mixed_layer_angstrom": 0.5, "contact_atoms": 80, "contact_atoms_over_3.6_angstrom_from_the_semiconductors": 56, "structure_from_the_learned_potential": {"lattice_angstrom": [[6.157, 6.157, 0.0], [-6.157, 6.157, 0.0], [2.617, -0.887, 39.922]], "species": ["Rh", "Rh", "Rh", "Rh", "Rh", "Rh", "Rh", "Rh", "Rh", "Rh", "Hf", "Hf", "Hf", "Hf", "Hf", "Rh", "Rh", "Rh", "Rh", "Rh", "Rh", "Si", "Si", "Si", "Si", "Si", "Si", "Si", "Si", "C", "C", "C", "C", "C", "C", "C", "C", "Si", "Si", "Si", "Si", "Si", "Si", "Si", "Si", "C", "C", "C", "C", "C", "C", "C", "C", "Si", "Si", "Si", "Si", "Si", "Si", "Si", "Si", "C", "C", "C", "C", "C", "C", "C", "C", "Si", "Si", "Si", "Si", "Si", "Si", "Si", "Si", "C", "C", "C", "C", "C", "C", "C", "C", "Si", "Si", "Si", "Si", "Si", "Si", "Si", "Si", "C", "C", "C", "C", "C", "C", "C", "C", "Si", "Si", "Si", "Si", "Si", "Si", "Si", "Si", "C", "C", "C", "C", "C", "C", "C", "C", "Si", "Si", "Si", "Si", "Si", "Si", "Si", "Si", "C", "C", "C", "C", "C", "C", "C", "C", "Si", "Si", "Si", "Si", "Si", "Si", "Si", "Si", "C", "C", "C", "C", "C", "C", "C", "C", "Si", "Si", "Si", "Si", "Si", "Si", "Si", "Si", "C", "C", "C", "C", "C", "C", "C", "C", "Si", "Si", "Si", "Si", "Si", "Si", "Si", "Si", "C", "C", "C", "C", "C", "C", "C", "C", "Si", "Si", "Si", "Si", "Si", "Si", "Si", "Si", "Rh", "Rh", "Rh", "Rh", "Rh", "Rh", "Rh", "Rh", "Rh", "Si", "Hf", "Rh", "Rh", "Hf", "Rh", "Hf", "Rh", "Rh", "Hf", "Hf", "Rh", "Rh", "Rh", "Rh", "Rh", "Rh", "Rh", "Rh", "Rh", "Rh", "Hf", "Hf", "Hf", "Hf", "Hf", "Rh", "Rh", "Rh", "Rh", "Rh", "Rh", "Rh", "Rh", "Rh", "Rh", "Rh", "Rh", "Rh", "Rh", "Rh", "Hf", "Hf", "Hf", "Hf", "Hf", "Rh", "Rh", "Rh", "Rh", "Rh"], "cartesian_positions_angstrom": [[-1.588, 4.957, -16.817], [2.112, 9.883, -16.815], [-5.276, 6.236, -16.81], [4.533, 4.959, -16.789], [-0.332, 8.677, -16.784], [0.829, 6.219, -16.789], [-0.329, 2.446, -16.786], [-2.809, 7.45, -16.774], [3.289, 7.388, -16.769], [2.113, 3.68, -16.769], [0.267, 10.662, -15.038], [-2.137, 3.055, -15.029], [2.56, 5.536, -14.998], [-1.025, 6.806, -14.944], [1.534, 1.866, -14.875], [-3.401, 5.572, -14.832], [0.249, 4.288, -14.807], [-2.001, 9.277, -14.553], [4.935, 6.642, -14.462], [1.45, 8.419, -14.407], [-1.577, 4.714, -12.931], [-0.145, 9.139, -12.668], [0.469, 6.151, -12.626], [0.271, 3.087, -12.567], [-6.067, 6.225, -12.545], [-3.442, 6.215, -12.545], [2.802, 9.173, -12.538], [2.999, 3.087, -12.538], [3.15, 6.221, -12.48], [-0.019, 10.745, -11.534], [0.01, 7.667, -11.479], [-3.167, 4.613, -11.443], [0.068, 4.626, -11.437], [-3.099, 7.702, -11.431], [3.099, 4.628, -11.427], [0.012, 1.583, -11.418], [3.089, 7.732, -11.379], [-1.535, 7.666, -10.392], [-1.522, 10.765, -10.379], [1.481, 10.772, -10.366], [-1.522, 1.569, -10.341], [-1.541, 4.626, -10.339], [1.524, 7.709, -10.333], [1.574, 4.632, -10.33], [1.539, 1.56, -10.322], [-1.526, 9.219, -9.288], [4.629, 6.158, -9.28], [-1.548, 6.155, -9.271], [-4.636, 6.153, -9.268], [1.525, 9.25, -9.259], [-1.533, 3.097, -9.256], [1.534, 6.168, -9.253], [1.547, 3.097, -9.243], [-3.089, 6.154, -8.177], [3.087, 6.162, -8.176], [-3.061, 9.238, -8.174], [-3.084, 3.088, -8.171], [-0.009, 9.236, -8.168], [6.15, 6.158, -8.167], [-0.006, 6.16, -8.166], [0.006, 3.092, -8.159], [3.08, 7.702, -7.088], [-3.078, 7.695, -7.088], [3.086, 4.622, -7.086], [-0.0, 1.544, -7.082], [-0.005, 10.776, -7.079], [-3.082, 4.622, -7.081], [-0.004, 7.697, -7.08], [-0.001, 4.626, -7.074], [1.544, 4.62, -5.99], [-4.616, 7.698, -5.992], [-1.539, 1.543, -5.991], [1.54, 7.698, -5.992], [1.536, 10.776, -5.989], [-1.542, 7.696, -5.989], [-1.539, 10.777, -5.986], [-1.542, 4.621, -5.987], [-1.54, 3.08, -4.901], [-1.54, 6.159, -4.9], [-4.618, 6.159, -4.902], [1.54, 3.08, -4.903], [1.541, 6.159, -4.903], [1.539, 9.236, -4.902], [-1.54, 9.235, -4.901], [4.617, 6.161, -4.901], [0.0, 0.0, -3.81], [0.0, 3.079, -3.81], [-3.079, 3.079, -3.81], [-3.079, 6.157, -3.81], [3.079, 3.079, -3.81], [3.079, 6.157, -3.81], [0.0, 6.157, -3.81], [0.0, 9.236, -3.81], [0.0, 1.539, -2.721], [0.0, 4.618, -2.721], [-3.079, 4.618, -2.721], [-3.079, 7.696, -2.721], [3.079, 4.618, -2.721], [3.079, 7.696, -2.721], [0.0, 7.696, -2.721], [0.0, 10.775, -2.721], [1.539, 10.775, -1.633], [1.539, 1.539, -1.633], [4.618, 7.696, -1.633], [-1.539, 4.618, -1.633], [-1.539, 7.696, -1.633], [4.618, 4.618, -1.633], [1.539, 4.618, -1.633], [1.539, 7.696, -1.633], [-4.618, 6.157, -0.544], [1.539, 3.079, -0.544], [-1.539, 3.079, -0.544], [-1.539, 6.157, -0.544], [-1.539, 9.236, -0.544], [4.618, 6.157, -0.544], [1.539, 6.157, -0.544], [1.539, 9.236, -0.544], [-3.079, 3.079, 0.544], [-3.079, 6.157, 0.544], [0.0, 0.0, 0.544], [0.0, 3.079, 0.544], [0.0, 6.157, 0.544], [0.0, 9.236, 0.544], [3.079, 3.079, 0.544], [3.079, 6.157, 0.544], [-3.079, 4.618, 1.633], [-3.079, 7.696, 1.633], [0.0, 1.539, 1.633], [0.0, 4.618, 1.633], [0.0, 7.696, 1.633], [0.0, 10.775, 1.633], [3.079, 4.618, 1.633], [3.079, 7.696, 1.633], [4.618, 7.696, 2.721], [-1.539, 4.618, 2.721], [-4.618, 4.618, 2.721], [1.539, 1.539, 2.721], [1.539, 4.618, 2.721], [1.539, 7.696, 2.721], [-1.539, 7.696, 2.721], [4.618, 4.618, 2.721], [-1.539, 3.079, 3.81], [-1.539, 6.157, 3.81], [-4.618, 6.157, 3.81], [1.539, 3.079, 3.81], [1.539, 6.157, 3.81], [1.539, 9.236, 3.81], [-1.539, 9.236, 3.81], [4.618, 6.157, 3.81], [-0.002, 0.001, 4.9], [0.001, 3.085, 4.897], [-3.078, 3.073, 4.897], [-3.072, 6.153, 4.902], [3.084, 3.072, 4.897], [3.075, 6.153, 4.903], [-0.001, 6.16, 4.909], [-0.004, 9.231, 4.9], [0.004, 1.551, 5.983], [-0.015, 10.768, 5.986], [3.071, 4.606, 5.988], [-3.05, 7.692, 5.992], [-3.071, 4.606, 5.99], [3.067, 7.696, 5.997], [0.002, 4.618, 6.002], [-0.005, 7.701, 6.01], [1.534, 10.757, 7.056], [-4.594, 7.701, 7.054], [-1.541, 1.554, 7.067], [4.599, 4.605, 7.084], [-1.534, 4.615, 7.094], [1.548, 4.589, 7.094], [1.527, 7.696, 7.104], [-1.532, 7.711, 7.131], [-4.598, 6.15, 8.092], [4.614, 6.164, 8.126], [1.55, 6.139, 8.178], [1.56, 3.046, 8.179], [-1.544, 3.083, 8.187], [1.512, 9.238, 8.191], [-1.519, 6.147, 8.212], [-1.577, 9.256, 8.226], [0.03, 12.246, 9.174], [-3.11, 6.215, 9.256], [3.097, 6.309, 9.256], [0.019, 2.875, 9.265], [0.051, 5.928, 9.293], [-3.102, 3.196, 9.298], [-0.031, 9.335, 9.338], [3.035, 3.147, 9.482], [0.545, 10.874, 10.98], [-0.42, 1.19, 11.028], [2.858, 7.878, 11.05], [-3.713, 7.574, 11.072], [-2.973, 4.843, 11.109], [0.898, 3.98, 11.099], [3.492, 5.139, 11.153], [-1.349, 8.908, 11.304], [-0.155, 6.553, 11.424], [-1.385, 3.223, 11.507], [1.723, 5.92, 13.188], [2.861, 3.424, 13.197], [-4.549, 5.897, 13.242], [-2.132, 7.107, 13.253], [0.414, 8.386, 13.254], [-0.844, 10.855, 13.278], [-0.862, 4.658, 13.283], [4.163, 7.189, 13.304], [0.509, 2.216, 13.383], [-3.405, 3.44, 13.452], [0.986, 10.235, 15.278], [-0.198, 6.543, 15.215], [-1.432, 2.838, 15.26], [3.49, 5.299, 15.22], [-3.886, 7.759, 15.267], [-0.2, 0.371, 15.273], [-1.446, 8.984, 15.215], [-2.682, 5.304, 15.25], [2.246, 7.735, 15.257], [1.036, 4.097, 15.221], [-0.842, 10.841, 17.226], [-2.044, 7.151, 17.218], [-3.287, 3.454, 17.216], [1.634, 5.913, 17.214], [0.405, 2.237, 17.218], [-4.517, 5.923, 17.23], [0.404, 8.379, 17.215], [-0.82, 4.698, 17.206], [4.101, 7.141, 17.221], [2.876, 3.456, 17.204], [1.022, 10.225, 19.18], [-0.203, 6.531, 19.185], [-1.438, 2.843, 19.184], [3.482, 5.295, 19.191], [-3.903, 7.768, 19.186], [-0.212, 0.376, 19.187], [-1.437, 8.994, 19.186], [-2.671, 5.302, 19.187], [2.256, 7.764, 19.179], [1.026, 4.07, 19.189], [-0.831, 10.84, 21.133], [-2.05, 7.154, 21.111], [-3.292, 3.46, 21.139], [1.634, 5.929, 21.13], [0.405, 2.218, 21.137], [-4.529, 5.919, 21.166], [0.416, 8.38, 21.166], [-0.819, 4.689, 21.162], [4.1, 7.146, 21.161], [2.877, 3.448, 21.18]]}, "structure_relaxed_in_r2scan": {"lattice_angstrom": [[6.157, 6.157, 0.0], [-6.157, 6.157, 0.0], [2.635, -0.9, 39.901]], "species": ["Rh", "Rh", "Rh", "Rh", "Rh", "Rh", "Rh", "Rh", "Rh", "Rh", "Hf", "Hf", "Hf", "Hf", "Hf", "Rh", "Rh", "Rh", "Rh", "Rh", "Rh", "Si", "Si", "Si", "Si", "Si", "Si", "Si", "Si", "C", "C", "C", "C", "C", "C", "C", "C", "Si", "Si", "Si", "Si", "Si", "Si", "Si", "Si", "C", "C", "C", "C", "C", "C", "C", "C", "Si", "Si", "Si", "Si", "Si", "Si", "Si", "Si", "C", "C", "C", "C", "C", "C", "C", "C", "Si", "Si", "Si", "Si", "Si", "Si", "Si", "Si", "C", "C", "C", "C", "C", "C", "C", "C", "Si", "Si", "Si", "Si", "Si", "Si", "Si", "Si", "C", "C", "C", "C", "C", "C", "C", "C", "Si", "Si", "Si", "Si", "Si", "Si", "Si", "Si", "C", "C", "C", "C", "C", "C", "C", "C", "Si", "Si", "Si", "Si", "Si", "Si", "Si", "Si", "C", "C", "C", "C", "C", "C", "C", "C", "Si", "Si", "Si", "Si", "Si", "Si", "Si", "Si", "C", "C", "C", "C", "C", "C", "C", "C", "Si", "Si", "Si", "Si", "Si", "Si", "Si", "Si", "C", "C", "C", "C", "C", "C", "C", "C", "Si", "Si", "Si", "Si", "Si", "Si", "Si", "Si", "C", "C", "C", "C", "C", "C", "C", "C", "Si", "Si", "Si", "Si", "Si", "Si", "Si", "Si", "Rh", "Rh", "Rh", "Rh", "Rh", "Rh", "Rh", "Rh", "Rh", "Si", "Hf", "Rh", "Rh", "Hf", "Rh", "Hf", "Rh", "Rh", "Hf", "Hf", "Rh", "Rh", "Rh", "Rh", "Rh", "Rh", "Rh", "Rh", "Rh", "Rh", "Hf", "Hf", "Hf", "Hf", "Hf", "Rh", "Rh", "Rh", "Rh", "Rh", "Rh", "Rh", "Rh", "Rh", "Rh", "Rh", "Rh", "Rh", "Rh", "Rh", "Hf", "Hf", "Hf", "Hf", "Hf", "Rh", "Rh", "Rh", "Rh", "Rh"], "cartesian_positions_angstrom": [[-1.61, 4.962, -16.798], [2.085, 9.877, -16.794], [-5.3, 6.252, -16.78], [4.518, 4.972, -16.782], [-0.356, 8.684, -16.778], [0.817, 6.226, -16.773], [-0.356, 2.464, -16.774], [-2.828, 7.461, -16.756], [3.266, 7.393, -16.733], [2.096, 3.697, -16.745], [0.259, 10.671, -15.028], [-2.168, 3.054, -15.027], [2.54, 5.528, -14.977], [-1.04, 6.834, -14.95], [1.522, 1.889, -14.863], [-3.426, 5.578, -14.782], [0.225, 4.299, -14.772], [-1.999, 9.283, -14.53], [4.943, 6.654, -14.478], [1.406, 8.391, -14.407], [-1.576, 4.711, -12.92], [-0.136, 9.132, -12.666], [0.465, 6.162, -12.631], [0.29, 3.092, -12.568], [-6.132, 6.226, -12.55], [-3.371, 6.216, -12.538], [2.802, 9.161, -12.544], [2.989, 3.076, -12.54], [3.157, 6.213, -12.481], [-0.018, 10.75, -11.529], [0.012, 7.666, -11.469], [-3.158, 4.598, -11.437], [0.084, 4.631, -11.434], [-3.1, 7.7, -11.414], [3.099, 4.621, -11.425], [0.027, 1.579, -11.418], [3.09, 7.719, -11.378], [-1.53, 7.659, -10.38], [-1.524, 10.76, -10.377], [1.486, 10.769, -10.37], [-1.52, 1.565, -10.343], [-1.535, 4.614, -10.341], [1.529, 7.706, -10.33], [1.58, 4.63, -10.324], [1.542, 1.553, -10.309], [-1.521, 9.218, -9.284], [4.632, 6.155, -9.279], [-1.544, 6.144, -9.269], [-4.634, 6.147, -9.262], [1.53, 9.247, -9.258], [-1.526, 3.09, -9.256], [1.538, 6.166, -9.247], [1.552, 3.093, -9.237], [-3.086, 6.148, -8.176], [3.091, 6.16, -8.176], [-3.058, 9.237, -8.173], [-3.08, 3.086, -8.173], [-0.004, 9.234, -8.169], [6.151, 6.154, -8.168], [-0.002, 6.155, -8.166], [0.009, 3.088, -8.158], [3.083, 7.7, -7.086], [-3.075, 7.693, -7.089], [3.088, 4.62, -7.083], [0.0, 1.54, -7.081], [-0.002, 10.773, -7.078], [-3.079, 4.618, -7.079], [-0.002, 7.695, -7.081], [0.0, 4.622, -7.072], [1.544, 4.62, -5.99], [-4.616, 7.697, -5.993], [-1.538, 1.542, -5.989], [1.54, 7.696, -5.993], [1.538, 10.774, -5.989], [-1.54, 7.695, -5.99], [-1.537, 10.777, -5.987], [-1.54, 4.62, -5.986], [-1.54, 3.08, -4.9], [-1.54, 6.159, -4.899], [-4.618, 6.158, -4.902], [1.541, 3.079, -4.903], [1.542, 6.158, -4.902], [1.54, 9.235, -4.902], [-1.54, 9.236, -4.902], [4.618, 6.159, -4.901], [0.0, 0.0, -3.81], [0.0, 3.079, -3.81], [-3.079, 3.079, -3.81], [-3.079, 6.157, -3.81], [3.079, 3.079, -3.81], [3.079, 6.157, -3.81], [0.0, 6.157, -3.81], [0.0, 9.236, -3.81], [0.0, 1.539, -2.721], [0.0, 4.618, -2.721], [-3.079, 4.618, -2.721], [-3.079, 7.696, -2.721], [3.079, 4.618, -2.721], [3.079, 7.696, -2.721], [0.0, 7.696, -2.721], [0.0, 10.775, -2.721], [1.539, 10.775, -1.633], [1.539, 1.539, -1.633], [4.618, 7.696, -1.633], [-1.539, 4.618, -1.633], [-1.539, 7.696, -1.633], [4.618, 4.618, -1.633], [1.539, 4.618, -1.633], [1.539, 7.696, -1.633], [-4.618, 6.157, -0.544], [1.539, 3.079, -0.544], [-1.539, 3.079, -0.544], [-1.539, 6.157, -0.544], [-1.539, 9.236, -0.544], [4.618, 6.157, -0.544], [1.539, 6.157, -0.544], [1.539, 9.236, -0.544], [-3.079, 3.079, 0.544], [-3.079, 6.157, 0.544], [0.0, 0.0, 0.544], [0.0, 3.079, 0.544], [0.0, 6.157, 0.544], [0.0, 9.236, 0.544], [3.079, 3.079, 0.544], [3.079, 6.157, 0.544], [-3.079, 4.618, 1.633], [-3.079, 7.696, 1.633], [0.0, 1.539, 1.633], [0.0, 4.618, 1.633], [0.0, 7.696, 1.633], [0.0, 10.775, 1.633], [3.079, 4.618, 1.633], [3.079, 7.696, 1.633], [4.618, 7.696, 2.721], [-1.539, 4.618, 2.721], [-4.618, 4.618, 2.721], [1.539, 1.539, 2.721], [1.539, 4.618, 2.721], [1.539, 7.696, 2.721], [-1.539, 7.696, 2.721], [4.618, 4.618, 2.721], [-1.539, 3.079, 3.81], [-1.539, 6.157, 3.81], [-4.618, 6.157, 3.81], [1.539, 3.079, 3.81], [1.539, 6.157, 3.81], [1.539, 9.236, 3.81], [-1.539, 9.236, 3.81], [4.618, 6.157, 3.81], [-0.003, 0.003, 4.902], [0.001, 3.087, 4.899], [-3.078, 3.074, 4.897], [-3.073, 6.154, 4.903], [3.083, 3.075, 4.9], [3.077, 6.154, 4.904], [-0.002, 6.163, 4.909], [-0.004, 9.236, 4.902], [0.006, 1.554, 5.981], [-0.015, 10.772, 5.985], [3.073, 4.609, 5.987], [-3.055, 7.695, 5.987], [-3.073, 4.607, 5.984], [3.074, 7.696, 5.989], [0.002, 4.624, 5.996], [-0.005, 7.705, 6.004], [1.533, 10.766, 7.05], [-4.594, 7.702, 7.053], [-1.536, 1.553, 7.066], [4.599, 4.612, 7.086], [-1.538, 4.615, 7.086], [1.546, 4.599, 7.086], [1.532, 7.704, 7.086], [-1.533, 7.714, 7.121], [-4.599, 6.155, 8.09], [4.619, 6.167, 8.126], [1.555, 6.153, 8.164], [1.56, 3.059, 8.171], [-1.543, 3.084, 8.177], [1.518, 9.242, 8.171], [-1.53, 6.152, 8.197], [-1.567, 9.254, 8.226], [0.033, 12.257, 9.184], [-3.115, 6.209, 9.264], [3.101, 6.301, 9.256], [0.017, 2.892, 9.256], [0.041, 5.984, 9.264], [-3.102, 3.186, 9.284], [-0.01, 9.329, 9.33], [3.042, 3.149, 9.462], [0.539, 10.858, 10.998], [-0.421, 1.197, 11.043], [2.854, 7.899, 11.068], [-3.72, 7.604, 11.09], [-2.957, 4.842, 11.12], [0.923, 3.937, 11.133], [3.432, 5.177, 11.199], [-1.371, 8.938, 11.304], [-0.152, 6.542, 11.417], [-1.4, 3.207, 11.522], [1.706, 5.912, 13.198], [2.845, 3.424, 13.196], [-4.534, 5.894, 13.233], [-2.129, 7.104, 13.228], [0.407, 8.393, 13.208], [-0.86, 10.86, 13.27], [-0.855, 4.661, 13.269], [4.137, 7.173, 13.313], [0.501, 2.189, 13.397], [-3.413, 3.439, 13.462], [0.979, 10.231, 15.279], [-0.206, 6.539, 15.214], [-1.433, 2.836, 15.254], [3.48, 5.295, 15.229], [-3.876, 7.75, 15.265], [-0.202, 0.362, 15.264], [-1.442, 8.979, 15.203], [-2.67, 5.306, 15.244], [2.229, 7.734, 15.254], [1.037, 4.09, 15.22], [-0.842, 10.834, 17.215], [-2.045, 7.145, 17.212], [-3.285, 3.452, 17.204], [1.633, 5.905, 17.208], [0.406, 2.231, 17.205], [-4.518, 5.919, 17.227], [0.399, 8.373, 17.219], [-0.82, 4.697, 17.202], [4.099, 7.14, 17.208], [2.878, 3.447, 17.203], [1.021, 10.22, 19.182], [-0.207, 6.53, 19.186], [-1.44, 2.842, 19.178], [3.482, 5.293, 19.181], [-3.906, 7.762, 19.189], [-0.211, 0.376, 19.176], [-1.438, 8.99, 19.189], [-2.676, 5.295, 19.188], [2.258, 7.764, 19.168], [1.026, 4.065, 19.185], [-0.829, 10.834, 21.133], [-2.05, 7.148, 21.118], [-3.294, 3.459, 21.135], [1.633, 5.922, 21.122], [0.402, 2.208, 21.131], [-4.537, 5.918, 21.16], [0.421, 8.374, 21.157], [-0.825, 4.677, 21.151], [4.094, 7.141, 21.145], [2.866, 3.451, 21.158]]}}], "notes_on_the_results": {"notes": ["the search could add or remove atoms at the chemical potentials given, as if from a reservoir, and the interface energy includes what that gained; had the two crystals been their only source, with pure elements left over, the same cells would give 1.84 J/m², or less if those elements reacted in turn"]}, "run_times": ["structure search with the learned potential PET-MAD (249 atoms): 1,459 s on 16 vCPUs (AMD EPYC).", "r²SCAN relaxation in our DFT code (249 atoms): 398 s on 16 vCPUs (Intel Xeon).", "r²SCAN single point in our DFT code (249 atoms): 1,488 s on 60 vCPUs (Intel Xeon)."]}